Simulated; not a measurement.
{"formula": "AuZnBi", "space_group": "R-3m", "property": "relaxed structure and formation energy", "method": {"name": "r²SCAN+rVV10", "program": "dft", "known_error": "On layered crystals in our tests, it missed measured formation enthalpies by 0.08 eV per atom and volumes by 1.9% on average. Its competing phases and elements may have used any of our builds. Put on one zero, their energies agreed within 0.13 meV per atom in nine of ten, but about one magnetic run in fifty ended in another state."}, "notes": ["A learned potential took the relaxation's first steps, and DFT finished it. No distortion of lower symmetry was looked for, except any that an order of spins or orbitals brings, so the crystal may be unstable against one.", "The values with spin–orbit coupling rest on a further run, with no atom moved. All the others leave it out.", "The hull is built from a list of measured and predicted phases of these elements, in the same method. Most of those were relaxed by a learned potential and then loosely by DFT, which in a few left the potential's cell as it was.", "In our tests the cohesive energies of 22 transition metals missed by 0.4 eV per atom on average, and a compound carries its elements' errors in proportion.", "Without spin–orbit coupling, which lowers free atoms of Tl, Pb, Bi and Po, the cohesive energy is too high.", "The states at the Fermi level are averaged over about 0.1 eV.", "The formation energy is relative to fcc Au, hcp Zn and rhombohedral Bi.", "Our list of phases has no other structure of this formula, so none was compared."], "structure": {"cell": {"a": 4.255, "c": 26.334}, "sites": [["Au", "6c", 0, 0, 0.1016], ["Zn", "6c", 0, 0, 0.1988], ["Bi", "6c", 0, 0, 0.3795]], "relaxed_in": "r²SCAN+rVV10", "before_relaxation": {"source": "a calculated one from the Alexandria database", "space_group": "R-3m", "cell": {"a": 4.34, "c": 26.626}, "sites": [["Au", "6c", 0, 0, 0.1011], ["Zn", "6c", 0, 0, 0.1992], ["Bi", "6c", 0, 0, 0.379]]}}, "values": {"formation_energy_eV_per_atom": -0.043, "energy_above_hull_meV_per_atom": 110, "cohesive_energy_eV_per_atom": 2.72, "band_gap_eV": 0.0, "states_at_fermi_level_per_eV_per_atom": 0.41, "unenhanced_sommerfeld_coefficient_mJ_per_K2_per_mol_of_atoms": 0.96, "density_g_per_cm3": 11.37, "volume_Å3_per_atom": 22.94, "magnetic_order": "none", "formation_energy_with_spin_orbit_eV_per_atom": -0.053, "band_gap_with_spin_orbit_eV": 0.0, "states_at_fermi_level_with_spin_orbit_per_eV_per_atom": 0.42, "dimensions_of_bonding": 2, "is_polar": false, "nearest_neighbours_Å": {"Au–Zn": 2.56, "Au–Bi": 2.86}, "neighbours": {"Au": "4 Zn (1 at 2.56 and 3 at 2.61 Å) and 3 Bi at 2.86 Å", "Zn": "4 Au (1 at 2.56 and 3 at 2.61 Å), 3 Zn at 2.98 Å and 3 Bi at 3.38 Å", "Bi": "3 Au at 2.86 Å and 3 Zn at 3.38 Å"}, "shortest_distances_of_other_pairs_Å": {"Bi–Bi": 3.46}, "lowest_mixture_of_other_formulas": [{"formula": "AuZn", "space_group": "P2_13", "share_of_atoms": 0.667, "formation_energy_eV_per_atom": -0.229, "structure_is_by_analogy": true}, {"formula": "Bi", "share_of_atoms": 0.333}], "energy_above_that_mixture_meV_per_atom": 110}, "notes_on_the_results": {"notes": ["The strongest bonds, judged by their lengths, form layers, and the shortest contact between those is Bi–Bi at 3.46 Å.", "The AuZn in the mixture lies 6 meV per atom below a measured form, which is in space group Pm-3m (COD 1510322).", "No lower state came from starting with parallel or opposed spins."]}, "run_times": {"relaxation_and_ground_state": ["The learned potential PET-MAD, first guess at the structure, which DFT may not use (6 atoms): 12 s on 4 vCPUs (AMD EPYC).", "r²SCAN+rVV10 single point, 6 runs (6 atoms): from 8 s (81 k-points, spin-polarised) to 14 s (256 k-points, spin-polarised, light settings) on 4 vCPUs (AMD EPYC), summing to 60 s.", "r²SCAN+rVV10 single point, 4 runs (12 atoms, 128 k-points, spin-polarised, light settings): 7 to 13 s each on 16 vCPUs, summing to 38 s.", "r²SCAN+rVV10 relaxation, 3 runs (6 atoms): from 10 s (338 k-points, 5 steps) to 13 s (722 k-points, 6 steps) on 16 vCPUs (AMD EPYC), summing to 33 s.", "r²SCAN+rVV10 single point with band energies (6 atoms, 392 k-points, bands at 180 k-points): 11 s on 16 vCPUs (AMD EPYC).", "r²SCAN+rVV10 single point with density of states (6 atoms, 196 k-points, 1,568-point k-mesh for the density of states): 8 s on 16 vCPUs (AMD EPYC).", "r²SCAN+rVV10+SOC single point with density of states (6 atoms, 196 k-points, 1,568-point k-mesh for the density of states): 19 s on 16 vCPUs (AMD EPYC).", "Together these used 34 vCPU-minutes."]}}